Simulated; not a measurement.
{"formula": "Ac3WO7", "space_group": "Cmcm", "property": "refractive index and optical absorption", "method": {"name": "r²SCAN+U by independent particles, moved to HSE06's gap, without excitons, local fields, phonons or spin–orbit coupling", "program": "dft", "known_error": "We have no test on magnets, and in our tests on 54 other crystals with direct gaps over 1.2 eV, it missed the refractive index measured below the gap by 3% on average."}, "notes": ["In a magnet one shift for all transitions is crude, and those within an ion's own shell, which colour many such crystals, are missing. If p, d or f levels of W form a band edge, spin–orbit coupling mixes them, which can brighten a weak or forbidden transition, though not one that parity forbids, and can shrink the spread between polarisations.", "Spin–orbit coupling, which is left out, may change the gap and this spectrum.", "The onsets share the error of HSE06's gap. In our one test on a magnet of a 4d or 5d metal HSE06's gap was about 2 eV wider than the measured one, and in 44 magnetic insulators of 3d metals it missed by 0.7 eV on average.", "The remaining notes are on the crystal's structure and ground state.", "The gap in r²SCAN+U may be too narrow, but a U on Mo or W can also open a gap in a crystal that is really a metal.", "The magnetic orders were compared without spin–orbit coupling, which is strong on W, and can change which is lowest.", "r²SCAN+U can choose the wrong magnetic order, or give one to a crystal that really has none.", "A U can give moments to a compound with one d electron that really has none, as it does the metal SrVO₃, and VO₂, whose ions really pair."], "caution": "Some of these results are doubtful; see the notes after them.", "values": {"refractive_index_at_long_wavelengths": 2.15, "electronic_permittivity": 4.61, "refractive_index_at_589_nm": 2.21, "refractive_index_at_589_nm_by_polarisation": {"along a": 2.21, "along b": 2.23, "along c": 2.19}, "birefringence_at_long_wavelengths": 0.033, "birefringence_at_589_nm": 0.04, "abbe_number": null, "onset_of_direct_absorption_at_1_per_μm_eV": 1.78, "onset_above_band_gap_eV": 0.4, "onset_of_direct_absorption_at_10_per_μm_eV": 3.87, "direct_absorption_at_589_nm_per_μm": 0.34, "efficiency_of_an_ideal_solar_cell_0.5_μm_thick_by_direct_absorption_percent": 9.2}, "structure": {"cell": {"a": 7.953, "b": 11.353, "c": 8.01}, "sites": [["Ac", "4a", 0, 0, 0], ["Ac", "8g", 0.2343, 0.2662, 0.25], ["W", "4b", 0, 0.5, 0], ["O", "4c", 0, 0.1314, 0.25], ["O", "4c", 0, 0.4461, 0.25], ["O", "4c", 0, 0.8702, 0.25], ["O", "16h", 0.1845, 0.3836, 0.5242]], "relaxed_in": "r²SCAN+U (U = 3 eV on W)", "starting_structure": "a calculated one from the Alexandria database"}, "ground_state": {"method": "r²SCAN+U", "program": "dft", "energy_above_hull_meV_per_atom": 41, "magnetic_order": "antiferromagnetic"}, "notes_on_the_results": {"notes": ["Every transition is moved down by 0.23 eV, which makes the least direct gap 1.62 eV, as in HSE06. The band gap in HSE06 is 1.38 eV, and without phonons nothing is absorbed between the two.", "The transition across r²SCAN+U's least direct gap, at Γ, is forbidden or nearly so: its Kane energy 2|p|²/m is under 0.01 eV. The first transition at that point whose mean Kane energy is 1 eV or more lies 2.20 eV higher.", "Some polarisation reaches 1 per μm at 1.76 eV, but from 1.89 to 2.32 eV none does, and only at 3.57 eV do they all. By axis, it is first reached at 3.57 eV along a, 1.77 eV along b and 1.76 eV along c. In between, the strongest absorption falls back to 0.02 per μm, at 3.14 eV.", "Up to 9 eV, the mean ε₂, smoothed by 0.1 eV, has 5 peaks, of which the lowest in energy and the most prominent are 0.17 at 1.8 eV, 3.3 at 5.1 eV, 3.3 at 5.8 eV and 4.8 at 8.3 eV.", "Light of 589 nm lies above the direct gap, so the index there is the real part of a complex one, which we haven't tested and which can change fast with the wavelength. The mean index rises by 0.0721 from 656 to 486 nm, for an Abbe number of 16.8, which doesn't count, since the crystal absorbs at or near those wavelengths.", "Sunlight (AM1.5G) offers 33.6 mA/cm² above the band gap of 1.38 eV, of which a film 500 nm thick on a mirror, with no reflection at its front, absorbs 9.5 by direct transitions. With only the radiative loss of a perfect absorber with that gap, a film's efficiency would be 9.2%.", "A weaker band lies below the main absorption, and the onset at 1 per μm may be either's.", "HSE06 can hold up moments and open a false gap in a compound of a 4d or 5d metal that is really a metal, as many ruthenates and molybdates are.", "The remaining notes are on the crystal's structure and ground state.", "The lowest calculated mixture of competing phases rests on the fitted energy of W, with which that metal's compounds are usually off by 0.1 eV for each of its atoms, and seldom by over 0.3. Alloys and other metal-rich compounds of W are left out in r²SCAN+U, and one of them might lower the mixture."]}, "run_times": {"this_property": ["HSE06 single point with band energies, 2 runs (22 atoms, 16 k-points, bands at 1 k-point, spin-polarised): 53 to 62 s each on 32 vCPUs (Intel Xeon).", "PBEsol+U single point, 2 runs (22 atoms, 8 k-points, spin-polarised): 47 to 52 s each on 4 vCPUs (Intel Xeon).", "PBEsol+U search for the lowest filling of the orbitals (22 atoms, 8 k-points, spin-polarised, light settings): 2.2 min on 4 vCPUs (Intel Xeon).", "r²SCAN+U single point with independent-particle optics, 2 runs (22 atoms, 128 k-points, spin-polarised): 2.8 min (1 k-point for the optics, 115 empty bands) and 59 min (156 empty bands, k·p interpolation between the k-points) on 16 vCPUs (Intel Xeon).", "Together these used 18 vCPU-hours."]}}